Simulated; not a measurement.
{"step": "Hf(cyclo[C(CH2)CHCHCHCH])(CH3O)(MeCp)(CH3)* → Hf(CH3O)(MeCp)(CH3)* + cyclo[C(CH2)CHCHCHCH]*", "abbreviations": {"MeCp": "methylcyclopentadienyl, C6H7"}, "face": "HfN(100)", "about": "Part of a network of reactions for the thermal atomic layer deposition of HfN on itself. The slab was cut from the crystal at rev-vdW-DF2's lattice (a = 4.529 Å), and is 6.9 Å thick, with its lowest 50% of atoms held and Hf and N outermost. In rev-vdW-DF2 it had the lowest surface energy of 6 endings with the film's own formula, of 6 low-index faces that aren't polar, each in its smallest cell. In rev-vdW-DF2's tests of this slab with Cl, CO and an adatom, a finer k-mesh than the energies' moved an energy of adsorption by up to 0.02 eV (1.1%), a wider cell (where the site was the same) by 0.01 eV (0.6%), and more held layers by 0.07 eV (3.0%), where the percentages are of those energies' mean size. Its low work function can bring the program's warning of density in the vacuum, but 7.5 Å more vacuum moved the energies of NH₃, NH₂ and Br by at most 0.001 eV (0.1% of their binding). Vibrations are taken on a rigid slab, so by the reduced mass the stretch of a bond to one of its N, other than H's, can be a quarter or more too low.", "method": "Plane-wave PAW DFT in our DFT code. rev-vdW-DF2 made the structures and vibrations, from starts that learned potentials proposed, and r²SCAN+rVV10, optB88-vdW and RPBE are single points on those structures. optB88-vdW is close kin to rev-vdW-DF2, so their agreement shows little, and RPBE has no dispersion, so it binds large fragments too weakly. A star marks what is adsorbed. Each fragment is alone in its cell on a clean face, where a film that grows is crowded and rough. Energies are electronic, with no zero-point energy unless they say so. The slab is Hf60N60, with its lowest 60 atoms held, in a cell of 1.54 nm² by 25 Å, with a dipole correction. Its k-mesh is 2×2 shifted for structures and 3×3 shifted for energies, which are extrapolated from a Gaussian smearing of 0.2 eV. Each energy had a search for lower electronic states. rev-vdW-DF2's also tested for a magnet, and the other methods have spin only where it found one. Wavenumbers are with the slab held still, so by the reduced mass the stretch of a bond to one of its atoms is too low, by up to about half where that atom is much the lighter. Reactants and products are each at their lowest found, and apart, from runs that aren't among those timed here. Atoms count as bonded within 1.22 times the sum of their covalent radii plus 0.1 Å, and hollows of different stacking aren't told apart.", "search": "The learned potential PET-MAD began 32 scans, and refined the lowest, which it also tried at 24 other places. Another learned potential climbed from 32 copies of the lowest tops. DFT tried 1 of the lowest paths, and a lower one may exist. Moves between sites and conformers are taken to be faster than the step. One calculator jumped between all these structures, which is the likely cause of any warning on its trajectory's energy.", "known_errors": ["Against 15 barriers of small molecules on Ru, Rh, Ir and NiAl, derived from measurements (three are those of functionals that match molecular beams, one of them RPBE), the mean absolute error was 0.41 eV (46% of the mean size) in rev-vdW-DF2, 0.50 (55%) in r²SCAN+rVV10, 0.35 (39%) in optB88-vdW and 0.16 (18%) in RPBE. On average rev-vdW-DF2 put the 7 from the gas 0.56 eV (77%) too low, the 5 splittings on the surface 0.29 eV (31%) too low and the 3 recombinations 0.28 eV (22%) too high. In rev-vdW-DF2, 29 differences between them of over 0.2 eV (0.87 on average) were 58% off, and 86% had the right sign. So rev-vdW-DF2 missed our pass mark (0.2 eV and 25%, with differences under 50% off and 85% right in sign). RPBE met it. Trends between faces are barely tested. No measured case had a halogen, a precursor or a large ligand, or was on Mo or a silicide.", "In all 26 whole reactions that were checked against tabulated enthalpies (of metal halides, carbonyls and RuO₄), all four methods put the way from the gaseous precursor to the film too far uphill, by a mean 1.6 to 1.9 eV a molecule (47% to 57% of the mean size). Their spread doesn't show this error, and how it's shared among the steps is unknown.", "A random 162 steps were searched again on PET-MAD alone, about three times as hard and from another seed. In rev-vdW-DF2 its top was over 0.1 eV lower (about 14% of a typical barrier) in 24, and that much higher in 11. Only 10 of the lower ones were converged saddles that lead to the products, and those were at most 0.5 eV lower.", "As a test of the program alone, VASP made r²SCAN+rVV10 single points on the same structures for 1099 steps of smaller fragments without spin. Its barriers differed from our DFT code's by a mean 0.004 eV (0.6% of their mean size), and by at most 0.03."], "outcome": "The top is a saddle that was converged on DFT's forces, with a negative curvature along its mode. DFT relaxations from its two sides gave the structures before and after it. Those could stop at 0.05 eV/Å, so either may be a shelf and no true minimum.", "top_above_the_reactants_eV": {"rev-vdW-DF2": 0.42, "r²SCAN+rVV10": 0.46, "optB88-vdW": 0.39, "RPBE": 0.28, "range": "0.18 eV, 46% of their mean size (0.07 eV without RPBE)"}, "reaction_energy_eV": {"rev-vdW-DF2": -0.11, "r²SCAN+rVV10": -0.09, "optB88-vdW": -0.12, "RPBE": -0.58, "range": "0.49 eV, 218% of their mean size (0.03 eV without RPBE)", "signs": "agree"}, "rates": {"about": "By transition-state theory, at kT/h over the highest in free energy of the top and the two sides, with no tunnelling, diffusion or count of equivalent paths. Where two fragments meet, a constant is per site, and is to be multiplied by both coverages. The adsorbate's atoms vibrate harmonically on a rigid slab, with imaginary modes and those under 50 cm⁻¹ raised to that, which understates the entropy of what is loosely bound.", "°C": [200, 300, 400], "forward": {"rev-vdW-DF2_zero_point_change_to_the_top_eV": -0.07, "rev-vdW-DF2_prefactor_over_the_top_at_300_°C_per_s": "1.8e+13", "log10_rate_constant_per_s": {"rev-vdW-DF2": [9.4, 10.1, 10.6], "r²SCAN+rVV10": [9.0, 9.8, 10.4], "optB88-vdW": [9.7, 10.4, 10.9], "RPBE": [11.0, 11.4, 11.7], "range": [2.0, 1.6, 1.3], "range_without_RPBE": [0.7, 0.6, 0.5]}}, "backward": {"rev-vdW-DF2_zero_point_change_to_the_top_eV": 0.04, "rev-vdW-DF2_prefactor_over_the_top_at_300_°C_per_s": "2.5e+11", "log10_rate_constant_per_s": {"rev-vdW-DF2": [5.3, 6.4, 7.1], "r²SCAN+rVV10": [5.1, 6.2, 6.9], "optB88-vdW": [5.5, 6.5, 7.2], "RPBE": [1.8, 3.5, 4.6], "range": [3.7, 3.0, 2.6], "range_without_RPBE": [0.4, 0.3, 0.3]}}}, "in_rev-vdW-DF2": {"apart": {"Hf(cyclo[C(CH2)CHCHCHCH])(CH3O)(MeCp)(CH3)*": "Hf to 4 Hf and 1 N; C to 1 Hf (×8); H to 1 Hf; O to 1 Hf", "Hf(CH3O)(MeCp)(CH3)*": "Hf to 4 Hf and 1 N; C to 1 Hf; H to 1 Hf; O to 1 Hf", "cyclo[C(CH2)CHCHCHCH]*": "C to 1 Hf (×6)"}, "along_the_path": {"before": {"eV_against_the_top_on_the_structures_mesh": -0.45, "parting_Hf1–C2_Å": 2.64, "bonded": "Hf to 4 Hf and 1 N; C to 1 Hf (×8); H to 1 Hf; O to 1 Hf"}, "top": {"eV_against_the_top_on_the_structures_mesh": 0.0, "parting_Hf1–C2_Å": 3.06, "bonded": "Hf to 4 Hf and 1 N; C to 1 Hf (×4); H to 1 Hf; O to 1 Hf"}, "after": {"eV_against_the_top_on_the_structures_mesh": -0.03, "parting_Hf1–C2_Å": 3.45, "bonded": "Hf to 4 Hf and 1 N; C to 1 Hf (×5); H to 1 Hf; O to 1 Hf"}}, "at_the_top": {"bonds_to_the_slab_Å": {"Hf1–N(s)": [2.23], "Hf1–Hf(s)": [3.13, 3.19, 3.2, 3.27], "C2–Hf(s)": [2.41], "C5–Hf(s)": [2.71], "C6–Hf(s)": [2.51], "C14–Hf(s)": [2.56], "H16–Hf(s)": [2.22], "O35–Hf(s)": [2.13]}, "own_bonds_Å": {"C2–C5": 1.49, "C5–C6": 1.43, "C6–C8": 1.44, "C8–C10": 1.4, "C5–C12": 1.45, "C10–C12": 1.43, "Hf1–C14": 2.35, "Hf1–C22": 2.61, "C18–C22": 1.49, "Hf1–C23": 2.54, "C22–C23": 1.43, "Hf1–C25": 2.51, "C23–C25": 1.43, "Hf1–C27": 2.51, "C25–C27": 1.42, "Hf1–C29": 2.56, "C22–C29": 1.42, "C27–C29": 1.43, "Hf1–O35": 2.13, "C31–O35": 1.42}, "bader_charge_e": -1.47, "bader_charges_e": {"Hf1": 1.8, "C2": -0.4, "C5": -0.09, "C6": -0.24, "C8": -0.12, "C10": -0.07, "C12": -0.21, "C14": -0.59, "C18": 0.04, "C22": -0.08, "C23": -0.27, "C25": -0.17, "C27": -0.17, "C29": -0.17, "C31": 0.5, "O35": -1.22}, "work_function_eV": {"clean": 2.87, "with_it": 3.02}, "d_band_centre_of_the_bonded_atoms_when_clean_eV": 1.44, "largest_move_of_a_slab_atom_Å": 0.19, "wavenumbers_cm-1": "11 58 65 68 84 88 101 108 136 140 151 159 160 174 190 192 203 214 250 252 260 262 295 327 335 346 355 390 416 433 500 545 583 591 592 605 613 635 643 658 671 743 754 763 805 812 825 831 855 901 923 964 996 1000 1010 1015 1025 1029 1033 1053 1057 1064 1124 1146 1181 1207 1212 1224 1242 1305 1338 1345 1354 1362 1374 1380 1383 1385 1406 1411 1423 1430 1433 1443 1448 1474 2712 2849 2872 2916 2928 2936 2944 2966 2971 2980 3006 3021 3040 3068 3084 3102 3119 3135 3147", "structure_Å": "Hf1 0.00 0.00 2.23; C2 2.77 -1.30 2.32; H3 2.34 -0.64 3.11; H4 2.49 -2.32 2.62; C5 4.26 -1.19 2.42; C6 5.04 0.00 2.51; H7 4.61 1.01 2.63; C8 6.40 -0.35 2.80; H9 7.21 0.36 3.00; C10 6.48 -1.75 2.86; H11 7.37 -2.34 3.05; C12 5.19 -2.28 2.56; H13 4.88 -3.32 2.72; C14 1.32 1.92 2.57; H15 2.18 1.50 3.13; H16 1.79 2.79 2.03; H17 0.69 2.44 3.31; C18 -3.33 -0.53 3.68; H19 -3.99 -1.28 4.14; H20 -3.69 -0.36 2.65; H21 -3.46 0.41 4.24; C22 -1.92 -1.00 3.69; C23 -1.39 -2.03 2.85; H24 -1.99 -2.69 2.22; C25 -0.04 -2.28 3.27; H26 0.61 -3.05 2.85; C27 0.27 -1.38 4.31; H28 1.21 -1.33 4.86; C29 -0.88 -0.58 4.56; H30 -0.98 0.18 5.34; C31 -2.00 2.40 2.97; H32 -3.08 2.61 2.89; H33 -1.43 3.32 2.70; H34 -1.75 2.15 4.02; O35 -1.66 1.34 2.10; Hf(s) 1.25 2.05 0.01; Hf(s) 2.03 -1.11 0.04; Hf(s) -1.91 1.27 -0.01; Hf(s) -1.12 -1.87 -0.02; N(s) 0.08 0.12 0.01; Hf(s) 5.13 -0.27 0.02"}}, "notes": ["Whatever has over nine atoms other than H is in a wider cell than the rest. Each energy is taken against its own cell's clean slab."], "doubts": ["Some of these results are doubtful; see the notes after them."], "notes_on_the_results": {"doubts": ["Hf(cyclo[C(CH2)CHCHCHCH])(CH3O)(MeCp)(CH3)* has a ring that lies on the slab, and holds its Hf by only one carbon, so it's well on the way to splitting.", "On a rigid slab the saddle has no imaginary mode, so its lowest one is left out of the rates."]}, "run_times": ["a search for a fragment's poses with the learned potential PET-MAD (155 atoms): 2,272 s on 16 vCPUs (Intel Xeon).", "a search for a step's saddles with the learned potential PET-MAD (155 atoms): 2,005 s on 16 vCPUs (Intel Xeon).", "rev-vdW-DF2 search for a saddle and its ends in our DFT code, with the learned potential PET-MAD choosing the steps (155 atoms): 11,268 s on 16 vCPUs (Intel Xeon).", "rev-vdW-DF2 relaxation of a slab in our DFT code (120 atoms): 125 s on 16 vCPUs (AMD EPYC).", "a run of our DFT code that needed more memory, 2 runs (120 to 155 atoms): 264 to 1,107 s each on 16 vCPUs (AMD EPYC, Intel Xeon).", "rev-vdW-DF2 single point on a slab in our DFT code, with a search for lower electronic states, 2 runs (120 to 155 atoms): 711 to 928 s each on 32 vCPUs (AMD EPYC).", "r²SCAN+rVV10 single point on a slab in our DFT code, with a search for lower electronic states, 2 runs (120 to 155 atoms): 741 to 899 s each on 16 vCPUs (Intel Xeon).", "optB88-vdW single point on a slab in our DFT code, with a search for lower electronic states, 2 runs (120 to 155 atoms): 219 to 227 s each on 16 vCPUs (AMD EPYC, Intel Xeon).", "RPBE single point on a slab in our DFT code, with a search for lower electronic states, 2 runs (120 to 155 atoms): 147 to 162 s each on 16 vCPUs (AMD EPYC).", "rev-vdW-DF2 single point on a slab in our DFT code, with a search for lower electronic states (120 atoms): 70 s on 16 vCPUs (AMD EPYC).", "searches for saddles and their ends with a learned potential, and not DFT (155 atoms): 43 s on one shared H100.", "rev-vdW-DF2 force constants of an adsorbate by finite differences in our DFT code, 6 runs (155 atoms): 1,241 to 3,187 s each on 16 vCPUs (AMD EPYC, Intel Xeon)."]}